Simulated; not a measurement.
{"formula": "AgPdGaO4", "space_group": "Imma", "property": "refractive index and optical absorption", "method": {"name": "r²SCAN by independent particles, moved to HSE06's gap, without excitons, local fields, phonons or spin–orbit coupling", "program": "dft", "known_error": "In our tests on 54 crystals with direct gaps over 1.2 eV, it missed the refractive index measured below the gap by 3% on average, while Abbe numbers were about a quarter too high, and absorption near the edge was often only half the measured."}, "notes": ["The onsets share the error of HSE06's gap. We have no test on such crystals, and in our tests on nine compounds of Pd, Pt or Ir without moments, none an oxide, fluoride or chloride, HSE06 missed the measured gap by 0.3 eV on average, either way.", "Coordinates of k are in the reciprocal axes of the conventional cell.", "The remaining notes are on the crystal's structure and ground state.", "r²SCAN puts Cu's and Ag's filled d levels too high, so such a compound's gap is typically 0.8 to 1.5 eV too narrow, and can close."], "caution": "Some of these results are doubtful; see the notes after them.", "values": {"refractive_index_at_long_wavelengths": 2.86, "electronic_permittivity": 8.21, "refractive_index_at_589_nm": 3.71, "refractive_index_at_589_nm_by_polarisation": {"along a": 4.0, "along b": 3.52, "along c": 3.61}, "birefringence_at_long_wavelengths": 0.12, "birefringence_at_589_nm": 0.473, "abbe_number": null, "onset_of_direct_absorption_at_1_per_μm_eV": 1.76, "onset_above_band_gap_eV": 0.52, "onset_of_direct_absorption_at_10_per_μm_eV": 1.94, "direct_absorption_at_589_nm_per_μm": 27, "efficiency_of_an_ideal_solar_cell_0.5_μm_thick_by_direct_absorption_percent": 18.0}, "structure": {"cell": {"a": 6.026, "b": 6.33, "c": 8.724}, "sites": [["Ag", "4e", 0, 0.25, 0.6406], ["Pd", "4a", 0, 0, 0], ["Ga", "4c", 0.25, 0.25, 0.25], ["O", "8h", 0, 0.0462, 0.2313], ["O", "8i", 0.2132, 0.25, 0.0183]], "relaxed_in": "r²SCAN", "starting_structure": "a calculated one from the Alexandria database"}, "ground_state": {"method": "r²SCAN", "program": "dft", "energy_above_hull_meV_per_atom": 46, "magnetic_order": "none"}, "notes_on_the_results": {"notes": ["Every transition is moved up by 0.87 eV, which makes the least direct gap 1.56 eV, as in HSE06. The band gap in HSE06 is 1.24 eV, and without phonons nothing is absorbed between the two.", "The transition across r²SCAN's least direct gap, at the zone-boundary point k = (0, 0, 1), is forbidden or nearly so: its Kane energy 2|p|²/m is under 0.01 eV. The first transition at that point whose mean Kane energy is 1 eV or more lies 2.36 eV higher.", "The polarisations' onsets lie close together: their spread, from where one reaches 1 per μm to where all do, is 0.06 eV.", "Up to 9 eV, the mean ε₂, smoothed, has peaks of 11 at 2.8 eV and 7.6 at 5.3 eV.", "Light of 589 nm lies above the direct gap, so the index there is the real part of a complex one, which we haven't tested and which can change fast with the wavelength. The mean index doesn't rise from 656 nm to 486, where it is 3.76 and 3.45, so it has no Abbe number.", "Sunlight (AM1.5G) offers 38.3 mA/cm² above the band gap of 1.24 eV, of which a film 500 nm thick on a mirror, with no reflection at its front, absorbs 21.2 by direct transitions. With only the radiative loss of a perfect absorber with that gap, a film's efficiency would be 18.0%. With so indirect a gap a real film also absorbs with a phonon's help, as silicon does, and could be far more efficient. That is as uncertain as the absorption near the edge.", "The shift exceeds the gap that it corrects, so the strength of the absorption near the edge is uncertain."]}, "run_times": {"this_property": ["HSE06 single point with band energies (14 atoms, 108 k-points, bands at 8 k-points): 47 s on 16 vCPUs (AMD EPYC).", "r²SCAN single point with independent-particle optics, 2 runs (14 atoms, 192 k-points): 24 s (1 k-point for the optics, 28 empty bands) and 7.0 min (49 empty bands) on 4 vCPUs (AMD EPYC).", "Together these used 42 vCPU-minutes."]}}